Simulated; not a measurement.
{"material": "amorphous SiO₂/largely crystalline HfO₂ with an oxide layer of 75% Sm and 25% Al", "family": "dipole layers between amorphous silica and largely crystalline hafnia", "design": {"dopant": "Sm", "codopant": "Al", "share": 25}, "added_cations_1e14_per_cm2": {"Al": 1.81, "Sm": 5.44}, "method": "Learned potentials made this structure. NEP89 quenched the two films, and PET-MAD relaxed them, and then, with every mass set to 25 u, melted the middle of the stack at 5000 K, held it at 3200 K for 4.5 ps, cooled it to 1400 K in 9 ps and then to 100 K, and relaxed it. r²SCAN in our DFT code at 500 eV (PAW, Γ point, dipole correction) then relaxed it for up to 12 steps, towards 0.12 eV/Å. Atoms tagged 0 stayed where the potentials put them, and those tagged 2 moved as one body. The undoped stacks' and crystalline oxides' values were calculated beforehand in our DFT code, with the same PAW files. A threshold shift is the vacuum step of a blank, which is the same stack with a layer of HfO₂, less this stack's. The learned potential is poor for open 4f shells, so it melted Y in place of Sm, and only the DFT relaxation tells the two apart. There Sm is trivalent, with its 4f electrons held in the core, so their levels are left out of the gap.", "check_against_measurements": "This method missed its check: for six elements, differences between mean shifts were 0.32 V off, where 0.25 was allowed and predicting no change gives 0.44. That supports a large change's direction, and not its size. The other quantities are unchecked. Measured with Al alone, in other stacks: +40 mV for each 10¹⁴/cm² (Suarez-Segovia et al., IEEE Electron Device Letters), and +0.12 V for 0.56 nm of its oxide (Zheng et al., IEEE Transactions on Electron Devices, 2022). No measured shift was compared for Sm.", "limits": "There is no silicon channel, gate metal or fixed charge, and the layer was put at the interface by hand. The potentials have no explicit long-range electrostatics. PET-MAD's energies favour large dipoles more than r²SCAN's do, so it probably exaggerates differences between layers. The slab's free faces can set its gap. The melt's height is fixed by an assumed volume for each oxide, which the added thickness mostly repeats.", "note": "This is one small glass. Its step scatters from glass to glass by 0.6 to 1.2 V, depending on the layer, so only the mean of many is a prediction. A state's shares are as our DFT code divides it among the atoms, and another division would give other shares.", "caution": "Some of these results are doubtful; see the notes after them.", "zero_of_the_shifts": "The blank only adds HfO₂ to HfO₂, which should shift nothing, yet its vacuum step lies 0.26 ± 0.05 V from that of the stack with no layer, for an unknown cause. So the zero of these shifts is unsure by about that much, and those from the blank were mostly more negative than the measured ones.", "threshold_shift_of_all_cells_V": {"mean": -0.41, "standard_error": 0.08, "cells": 128, "mean_from_the_stack_with_no_layer": -0.145}, "r2SCAN": {"vacuum_step_hafnia_less_silica_eV": -0.992, "slab_gap_eV": 4.258, "highest_filled_state_shares": {"Si": 0.0, "O": 0.94, "Hf": 0.02, "Sm": 0.03, "Al": 0.0}, "lowest_empty_state_shares": {"Si": 0.0, "O": 0.39, "Hf": 0.61, "Sm": 0.0, "Al": 0.0}, "threshold_shift_V": -0.536, "largest_force_left_eV_per_angstrom": 0.297, "dopants": {"Al": {"effective_coordination_number": 3.96, "oxygen_bond_angstrom": 1.771, "share_of_its_oxygens_on_Si": 0.71, "share_of_its_oxygens_on_Hf": 0.14}, "Sm": {"effective_coordination_number": 5.31, "oxygen_bond_angstrom": 2.322, "share_of_its_oxygens_on_Si": 0.38, "share_of_its_oxygens_on_Hf": 0.58}}, "Si_O_Si_bridges": 43, "oxygens_on_one_Si": 10, "O_O_bonds": 0}, "structure_from_the_learned_potentials": {"cell_angstrom": [10.5, 10.5, 29.0], "elements": "Si O O O O O O O O O Si O Si O O Si Si Si O O O O Si O O O O O Si O O Si O O O Si Si O O O O O O O O Si O Si O O Si Si Si O Si Si Si Si O O Si O O Si O O O Si O O Si O O O Hf Hf Hf O O Hf Hf O O O O Hf O O O Hf O O Hf O O O Hf O O Hf Hf Hf O Hf O O O O Hf O Hf O O O Hf Hf O O O O Hf O Hf O Hf O O O O Hf O O O O O O O Hf O O O O Hf Hf O O Sm Sm Sm Al O Sm Sm O O O O O O O Al O O Sm", "tags": "10111111100010110000100100100100111111000100100010111111100011001100011121121111111122221112121212122121122122222111212221212212122211211121122211111111111111111111", "positions_angstrom": [[6.42, 4.945, 12.068], [1.604, 3.578, 8.587], [8.187, 9.785, 9.894], [3.167, 3.435, 10.712], [7.089, 6.442, 12.214], [9.655, 0.451, 11.864], [0.629, 10.189, 10.013], [5.694, 4.962, 10.596], [4.377, 8.983, 16.029], [5.848, 6.997, 8.95], [1.526, 3.075, 7.054], [8.261, 9.441, 5.322], [8.671, 3.448, 13.274], [1.726, 1.472, 6.988], [9.742, 6.334, 11.79], [0.702, 6.511, 11.119], [8.939, 3.014, 5.969], [4.393, 4.19, 6.996], [9.164, 0.213, 7.446], [5.529, 4.785, 5.937], [3.334, 0.912, 10.275], [5.599, 0.946, 6.151], [9.341, 0.075, 5.828], [9.221, 1.565, 9.522], [7.541, 5.536, 7.507], [2.897, 3.779, 6.39], [2.38, 4.467, 13.419], [0.413, 10.182, 5.566], [8.28, 0.438, 8.766], [1.664, 6.855, 12.382], [4.138, 5.215, 8.228], [7.196, 8.347, 5.955], [0.964, 5.048, 10.509], [5.581, 9.081, 13.352], [1.015, 2.092, 10.715], [10.375, 1.014, 10.522], [1.441, 8.985, 9.373], [3.325, 6.854, 14.387], [1.435, 9.415, 7.806], [3.192, 10.084, 5.918], [8.231, 4.339, 5.265], [10.121, 3.206, 12.643], [5.116, 2.912, 7.691], [6.744, 0.899, 8.481], [8.255, 6.869, 9.801], [7.1, 5.345, 5.947], [7.702, 2.66, 6.992], [7.386, 6.855, 8.451], [2.982, 8.884, 9.853], [7.171, 6.848, 5.267], [2.314, 4.509, 9.828], [4.802, 5.862, 9.57], [2.561, 1.999, 11.161], [7.6, 3.838, 12.088], [4.084, 10.07, 9.741], [8.366, 7.054, 11.417], [8.368, 10.028, 11.516], [1.708, 10.411, 6.55], [7.702, 8.119, 7.484], [9.097, 1.572, 5.177], [2.111, 6.032, 13.706], [0.994, 6.117, 14.927], [4.488, 10.1, 8.147], [6.295, 1.896, 7.289], [0.754, 7.61, 9.909], [2.389, 1.975, 12.81], [5.653, 8.899, 5.972], [4.717, 10.113, 6.538], [10.487, 3.394, 6.48], [3.274, 5.907, 10.19], [5.622, 10.349, 12.374], [5.234, 9.839, 10.834], [4.529, 6.025, 23.823], [6.118, 7.991, 18.21], [5.107, 6.013, 18.221], [5.968, 9.528, 22.296], [10.159, 9.437, 17.992], [6.042, 0.7, 17.898], [0.946, 9.497, 19.998], [7.177, 0.793, 19.69], [2.387, 7.712, 19.665], [8.587, 9.872, 19.38], [6.081, 2.488, 20.222], [6.293, 4.18, 18.098], [2.087, 6.027, 23.772], [0.717, 2.527, 22.291], [9.78, 9.527, 23.823], [4.853, 0.778, 22.005], [1.001, 6.075, 20.138], [4.498, 2.547, 17.476], [6.487, 6.048, 19.984], [10.102, 7.777, 22.008], [4.706, 9.489, 17.925], [4.854, 7.776, 22.009], [1.04, 7.638, 17.988], [10.103, 4.278, 22.007], [10.313, 5.999, 18.388], [2.087, 2.527, 23.764], [3.772, 4.442, 17.889], [8.633, 4.276, 23.4], [5.97, 2.527, 22.301], [7.323, 4.058, 19.783], [9.78, 6.026, 23.823], [7.451, 8.057, 19.669], [3.463, 9.513, 19.596], [4.853, 4.276, 22.009], [2.129, 0.775, 21.809], [8.571, 2.283, 19.848], [0.718, 6.028, 22.297], [2.087, 9.531, 23.769], [3.381, 4.274, 23.397], [7.338, 2.53, 23.779], [7.381, 4.272, 21.816], [1.112, 9.653, 16.297], [2.501, 4.262, 19.624], [10.043, 2.81, 18.626], [7.381, 0.782, 21.816], [0.569, 1.008, 18.167], [7.38, 7.777, 21.815], [4.528, 9.526, 23.82], [3.381, 0.775, 23.394], [8.848, 4.753, 14.302], [5.967, 6.026, 22.299], [3.426, 2.462, 19.472], [3.382, 7.775, 23.398], [7.338, 9.53, 23.769], [6.15, 9.592, 20.218], [2.131, 4.278, 21.81], [3.315, 2.503, 15.856], [8.632, 7.776, 23.399], [9.781, 2.525, 23.82], [10.102, 0.776, 22.005], [8.685, 2.592, 17.119], [9.05, 7.562, 18.571], [4.528, 2.524, 23.823], [0.962, 2.527, 20.198], [3.289, 0.702, 17.698], [2.212, 0.755, 19.599], [7.338, 6.028, 23.772], [9.493, 5.312, 16.698], [1.028, 4.227, 18.181], [2.13, 7.776, 21.814], [0.718, 9.527, 22.295], [8.634, 0.776, 23.399], [3.595, 7.52, 17.929], [4.9, 1.168, 12.93], [2.322, 7.918, 16.134], [5.367, 7.423, 14.588], [7.379, 4.358, 16.079], [1.164, 3.146, 13.403], [5.908, 6.055, 16.292], [1.597, 1.248, 16.19], [7.608, 1.095, 15.974], [9.141, 4.665, 19.309], [5.482, 4.802, 13.373], [8.037, 2.361, 14.286], [8.507, 8.525, 12.048], [7.178, 0.307, 12.211], [5.859, 2.691, 15.9], [8.908, 10.032, 16.645], [10.352, 4.787, 15.281], [3.61, 6.002, 19.906], [0.649, 3.156, 15.123], [4.408, 2.917, 13.995]]}, "structure_after_r2SCAN": {"cell_angstrom": [10.5, 10.5, 29.0], "elements": "Si O O O O O O O O O Si O Si O O Si Si Si O O O O Si O O O O O Si O O Si O O O Si Si O O O O O O O O Si O Si O O Si Si Si O Si Si Si Si O O Si O O Si O O O Si O O Si O O O Hf Hf Hf O O Hf Hf O O O O Hf O O O Hf O O Hf O O O Hf O O Hf Hf Hf O Hf O O O O Hf O Hf O O O Hf Hf O O O O Hf O Hf O Hf O O O O Hf O O O O O O O Hf O O O O Hf Hf O O Sm Sm Sm Al O Sm Sm O O O O O O O Al O O Sm", "tags": "10111111100010110000100100100100111111000100100010111111100011001100011121121111111122221112121212122121122122222111212221212212122211211121122211111111111111111111", "positions_angstrom": [[6.354, 4.988, 12.024], [1.604, 3.578, 8.587], [8.217, 9.728, 9.827], [3.108, 3.436, 10.73], [6.997, 6.49, 12.162], [9.639, 0.372, 11.864], [0.614, 10.128, 10.052], [5.487, 5.046, 10.655], [3.966, 9.135, 15.874], [5.848, 6.997, 8.95], [1.526, 3.075, 7.054], [8.261, 9.441, 5.322], [8.484, 3.421, 12.989], [1.726, 1.472, 6.988], [9.695, 6.478, 11.778], [0.605, 6.548, 10.986], [8.939, 3.014, 5.969], [4.393, 4.19, 6.996], [9.164, 0.213, 7.446], [5.529, 4.785, 5.937], [3.284, 0.89, 10.179], [5.599, 0.946, 6.151], [9.341, 0.075, 5.828], [9.203, 1.54, 9.554], [7.541, 5.536, 7.507], [2.897, 3.779, 6.39], [2.185, 4.55, 13.162], [0.413, 10.182, 5.566], [8.28, 0.438, 8.766], [1.62, 6.991, 12.169], [4.138, 5.215, 8.228], [7.196, 8.347, 5.955], [0.858, 5.031, 10.501], [5.78, 9.767, 13.636], [1.02, 2.05, 10.616], [10.369, 0.974, 10.534], [1.415, 8.958, 9.345], [3.208, 6.91, 14.165], [1.435, 9.415, 7.806], [3.192, 10.084, 5.918], [8.231, 4.339, 5.265], [9.918, 3.081, 12.362], [5.116, 2.912, 7.691], [6.744, 0.899, 8.481], [8.246, 6.881, 9.798], [7.1, 5.345, 5.947], [7.702, 2.66, 6.992], [7.386, 6.855, 8.451], [2.956, 8.828, 9.83], [7.171, 6.848, 5.267], [2.238, 4.504, 9.844], [4.713, 5.92, 9.55], [2.554, 1.958, 11.13], [7.488, 3.872, 11.766], [4.047, 10.029, 9.737], [8.28, 7.123, 11.41], [8.295, 10.07, 11.435], [1.708, 10.411, 6.55], [7.702, 8.119, 7.484], [9.097, 1.572, 5.177], [1.983, 6.121, 13.482], [0.788, 6.206, 14.62], [4.488, 10.1, 8.147], [6.295, 1.896, 7.289], [0.672, 7.566, 9.722], [2.181, 1.971, 12.764], [5.653, 8.899, 5.972], [4.717, 10.113, 6.538], [10.487, 3.394, 6.48], [3.146, 5.931, 10.11], [5.602, 10.632, 12.274], [5.114, 9.765, 10.93], [3.939, 6.059, 23.554], [5.655, 8.051, 17.931], [4.604, 6.045, 17.982], [5.378, 9.562, 22.027], [9.651, 9.441, 17.742], [5.527, 0.755, 17.689], [0.372, 9.525, 19.755], [6.658, 0.834, 19.44], [1.842, 7.743, 19.437], [8.041, 9.902, 19.142], [5.519, 2.52, 19.95], [5.75, 4.147, 17.821], [1.497, 6.061, 23.503], [0.127, 2.561, 22.022], [9.19, 9.561, 23.554], [4.263, 0.812, 21.736], [0.432, 6.086, 19.877], [4.07, 2.598, 17.326], [5.926, 6.075, 19.708], [9.512, 7.811, 21.739], [4.206, 9.57, 17.855], [4.264, 7.81, 21.74], [0.551, 7.671, 17.74], [9.513, 4.312, 21.738], [9.802, 6.04, 18.106], [1.497, 2.561, 23.495], [3.26, 4.507, 17.676], [8.043, 4.309, 23.131], [5.38, 2.561, 22.032], [6.768, 4.09, 19.51], [9.19, 6.06, 23.554], [6.937, 8.107, 19.405], [2.894, 9.549, 19.453], [4.263, 4.31, 21.74], [1.539, 0.808, 21.54], [8.014, 2.34, 19.559], [0.128, 6.062, 22.028], [1.497, 9.564, 23.5], [2.791, 4.308, 23.128], [6.748, 2.564, 23.51], [6.791, 4.306, 21.547], [0.574, 9.703, 16.066], [1.945, 4.305, 19.367], [9.496, 2.828, 18.331], [6.791, 0.816, 21.547], [0.032, 1.014, 17.938], [6.79, 7.81, 21.546], [3.938, 9.56, 23.551], [2.791, 0.809, 23.125], [8.658, 4.764, 13.942], [5.377, 6.06, 22.03], [2.874, 2.508, 19.23], [2.792, 7.809, 23.129], [6.748, 9.564, 23.5], [5.56, 9.634, 19.919], [1.541, 4.312, 21.541], [2.941, 2.558, 15.724], [8.042, 7.81, 23.13], [9.191, 2.559, 23.551], [9.512, 0.81, 21.736], [8.301, 2.549, 16.753], [8.555, 7.586, 18.375], [3.938, 2.558, 23.554], [0.402, 2.566, 19.935], [2.782, 0.7, 17.529], [1.645, 0.796, 19.359], [6.748, 6.062, 23.502], [9.138, 5.503, 16.315], [0.494, 4.242, 17.899], [1.54, 7.81, 21.545], [0.128, 9.561, 22.026], [8.044, 0.81, 23.13], [3.136, 7.613, 17.753], [4.724, 1.444, 12.501], [1.894, 8.002, 15.876], [5.207, 7.764, 14.596], [7.008, 4.355, 15.693], [0.944, 3.23, 13.143], [5.479, 6.123, 16.126], [1.098, 1.354, 15.924], [7.041, 0.924, 15.513], [8.538, 4.693, 18.876], [5.589, 4.784, 13.433], [7.725, 2.405, 13.986], [8.263, 8.6, 12.066], [7.116, 0.55, 11.856], [5.458, 2.648, 15.683], [8.328, 9.893, 16.427], [10.08, 4.933, 14.981], [3.038, 6.046, 19.69], [0.378, 3.342, 14.824], [4.109, 3.071, 13.845]]}, "notes_on_the_results": {"known_limit": "Where our DFT code holds a lanthanide's 4f shell in the core, it uses pslibrary's PAW files with an added f projector. That projector was set by agreement with VASP, so a repeat in VASP isn't wholly independent. "}, "run_times": ["melt and quench of 2 cells with the learned potential PET-MAD, 64 runs (164 atoms): 2,030 to 4,439 s each on 4 vCPUs (AMD EPYC, Intel Xeon).", "r²SCAN relaxation in our DFT code, 128 runs (164 atoms): 111 to 1,265 s each on 16 vCPUs (AMD EPYC, Intel Xeon).", "HSE06 single point in our DFT code, 4 runs (164 atoms): 467 to 897 s each on 16 vCPUs (AMD EPYC, Intel Xeon)."]}